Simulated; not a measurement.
{"formula": "Ag2Al2GeO6", "space_group": "C2/m", "property": "Seebeck coefficient against doping and temperature", "of": {"carriers": "electrons"}, "method": {"name": "Boltzmann equation at a constant relaxation time, on HSE06's bands with spin–orbit coupling, as our own script fitted them to its levels and r²SCAN's", "program": "The DFT code and BoltzTraP2 26.3.1", "known_error": "In our only tests with gaps over 1 eV in r²SCAN, on three oxides and TiCoSb, whose gaps reach 2.2 eV, it fell short of all 14 measured coefficients, typically by a third."}, "notes": ["BoltzTraP2 interpolated the bands from 281 k-points that symmetry leaves distinct, and misses further points near the edges by about 1 meV.", "Each mass is that of one parabolic band with as many electrons and the same conductivity or Seebeck coefficient.", "The values without an axis are for grains of all orientations side by side. In so low a symmetry the axes are the conductivity's principal ones, which are found anew at each doping and temperature.", "While one sign of carrier conducts, the coefficient depends on how the relaxation time changes with energy, and not on its length. The second set of values has scattering in proportion to the density of states, which in doped crystals missed measurements by more, nearly always falling short, and sometimes had the wrong sign.", "The highest power factor is sought among the dopings of 10¹⁷ to 10²¹ per cm³ that give the coefficient the carriers' own sign, and leave the Fermi level within 0.5 eV of the gap.", "Doping only moves the Fermi level in the static crystal's bands, which is crude at 10²¹ per cm³. Phonon drag and polarons are left out, and whether the crystal can be so doped or so heated isn't calculated.", "The remaining notes are on the crystal's structure and ground state.", "r²SCAN puts Cu's and Ag's filled d levels too high, so such a compound's gap is typically 0.8 to 1.5 eV too narrow, and can close."], "caution": "Some of these results are doubtful; see the notes after them.", "values": {"net_doping_per_cm3": [1e+18, 1e+19, 1e+20, 1e+21], "seebeck_coefficient_microvolt_per_K": {"300 K": [-416, -225, -76, null], "600 K": [-508, -312, -136, null], "900 K": [-564, -366, -181, null]}, "seebeck_coefficient_with_scattering_by_density_of_states_microvolt_per_K": {"300 K": [-365, -179, -48, null], "600 K": [-456, -262, -94, null], "900 K": [-509, -312, -132, null]}, "seebeck_coefficient_by_axis_microvolt_per_K": {"best conducting": {"300 K": [-417, -226, -78, null], "600 K": [-511, -315, -139, null], "900 K": [-567, -370, -185, null]}, "second": {"300 K": [-414, -223, -74, null], "600 K": [-505, -309, -133, null], "900 K": [-559, -362, -177, null]}, "third": {"300 K": [-416, -224, -75, null], "600 K": [-506, -310, -134, null], "900 K": [-560, -363, -178, null]}}, "conductivity_over_relaxation_time_1e18_per_ohm_m_s": {"300 K": [0.054, 0.54, 5.1, null], "600 K": [0.052, 0.52, 5.0, null], "900 K": [0.05, 0.5, 4.8, null]}, "conductivity_over_relaxation_time_by_axis_1e18_per_ohm_m_s": {"best conducting": {"300 K": [0.085, 0.85, 8.2, null], "600 K": [0.083, 0.83, 8.1, null], "900 K": [0.081, 0.8, 7.9, null]}, "second": {"300 K": [0.039, 0.38, 3.6, null], "600 K": [0.037, 0.36, 3.4, null], "900 K": [0.034, 0.34, 3.3, null]}, "third": {"300 K": [0.038, 0.38, 3.5, null], "600 K": [0.036, 0.36, 3.4, null], "900 K": [0.034, 0.34, 3.3, null]}}, "fermi_level_above_the_conduction_band_bottom_eV": {"300 K": [-0.06, 0.01, 0.13, null], "600 K": [-0.17, -0.05, 0.12, null], "900 K": [-0.31, -0.13, 0.09, null]}, "conductivity_mass_in_electron_masses": {"300 K": [0.52, 0.53, 0.55, null], "600 K": [0.54, 0.55, 0.57, null], "900 K": [0.57, 0.57, 0.59, null]}, "seebeck_mass_in_electron_masses": {"300 K": [0.55, 0.55, 0.57, null], "600 K": [0.56, 0.56, 0.58, null], "900 K": [0.57, 0.58, 0.59, null]}, "highest_power_factor_over_relaxation_time_1e10_W_per_m_K2_s": {"300 K": 3.3, "600 K": 9.2, "900 K": 17}, "doping_at_that_power_factor_per_cm3": {"300 K": 4e+19, "600 K": 1e+20, "900 K": 2e+20}, "seebeck_coefficient_at_that_power_factor_microvolt_per_K": {"300 K": -130, "600 K": -132, "900 K": -132}, "gap_of_these_bands_eV": 2.99}, "structure": {"cell": {"a": 4.938, "b": 8.585, "c": 7.093, "beta": 119.51}, "sites": [["Ag", "4g", 0, 0.3329, 0], ["Al", "4h", 0, 0.3378, 0.5], ["Ge", "2c", 0, 0, 0.5], ["O", "4i", 0.2179, 0, 0.3482], ["O", "8j", 0.2762, 0.1683, 0.6581]], "relaxed_in": "r²SCAN", "starting_structure": "a calculated one from the Alexandria database"}, "ground_state": {"method": "r²SCAN", "program": "dft", "energy_above_hull_meV_per_atom": 50, "magnetic_order": "none"}, "notes_on_the_results": {"notes": ["The bands are r²SCAN's, corrected by a fit to HSE06's own levels at 53 k-points. Near the edges the fit misses a point that is left out of it by about 1 meV, on average.", "The bands have a gap of 2.99 eV, against a gap of 1.97 eV in r²SCAN with spin–orbit coupling.", "Within 0.3 eV of their bottom, the conduction bands have minima at Γ (one valley).", "A null Seebeck coefficient at one doping is where the Fermi level would lie over 0.5 eV beyond the gap, which wasn't calculated.", "The remaining notes are on the crystal's structure and ground state.", "The crystal's relaxation moved far from the starting structure."]}, "run_times": {"this_property": ["r²SCAN+SOC single point with band energies, 5 runs (11 atoms, 80 k-points): from 11 s (bands at 12 k-points) to 24 s (bands at 86 k-points) on 16 vCPUs (Intel Xeon), summing to 87 s.", "Gaussian-process model of a hybrid's correction to the bands, 3 runs: 1 s each on 4 vCPUs (AMD EPYC), summing to 3 s.", "HSE06+SOC single point with band energies, 2 runs (11 atoms, 30 k-points, light settings): 38 s (bands at 23 k-points) and 56 s (bands at 18 k-points) on 16 vCPUs.", "BoltzTraP2, band interpolation and Boltzmann transport (11 atoms, 3 bands, 281 irreducible k-points): 5 s on 4 vCPUs (AMD EPYC).", "BoltzTraP2, band interpolation and search for valleys (11 atoms, 3 bands, 281 irreducible k-points): 3 s on 4 vCPUs (AMD EPYC).", "Together these used 49 vCPU-minutes."]}}